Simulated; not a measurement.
{"formula": "Ca2RhIrSb2", "space_group": "Ibam", "property": "Bader charges", "method": {"name": "r²SCAN, with Bader's analysis of the density", "program": "our DFT code", "known_error": "In our tests on over 100 crystals, our DFT code's and VASP's mean charges of an element differed by 0.01 e in the median, and by about 0.3 e at most, in perchlorates, where our DFT code's match a calculation with all the electrons."}, "notes": ["A Bader charge is not an oxidation state: in a salt it's usually smaller, and in an alloy it also counts how the atoms share the space.", "Our own script averages the atoms' charges, and gives any maximum of the density on a bond between two like atoms of a non-metal or metalloid to those atoms.", "Electrons between the atoms, as in an electride, count as an atom's unless the density has a maximum there.", "The values leave out spin–orbit coupling."], "caution": "The crystal's structure or ground state is in some doubt; see the notes after the results.", "values": {"mean_charges_e": {"Ca": 1.35, "Rh": -0.65, "Ir": -0.99, "Sb": -0.53}, "mean_basin_volumes_Å3": {"Ca": 14.5, "Rh": 19.7, "Ir": 22.4, "Sb": 32.5}}, "structure": {"cell": {"a": 6.144, "b": 14.361, "c": 6.172}, "sites": [["Ca", "8j", 0.247, 0.3444, 0], ["Rh", "4a", 0, 0, 0.25], ["Ir", "4b", 0.5, 0, 0.25], ["Sb", "8j", 0.2474, 0.1099, 0]], "relaxed_in": "r²SCAN", "starting_structure": "a calculated one from the Alexandria database"}, "ground_state": {"method": "r²SCAN", "program": "our DFT code", "energy_above_hull_meV_per_atom": 88, "magnetic_order": "antiferromagnetic", "kind_of_order_is_decided_in_this_method": false}, "notes_on_the_results": {"notes": ["The remaining notes are on the crystal's structure and ground state.", "The magnetic order is undecided, since the lowest states are too close to rank with confidence. DFT often gives a metal weak moments that the real one lacks, so this one's may not be real."]}, "run_times": {"this_property": ["Our DFT code, r²SCAN single point with Bader charges (24 atoms, 240 k-points, spin-polarised): 4.7 min on 16 vCPUs (Intel Xeon)."]}}